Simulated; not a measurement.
{"formula": "BiZnCrO5", "space_group": "P2_1/c", "property": "band gap", "method": {"name": "HSE06, without phonons or spin–orbit coupling, but for the values that name the coupling", "program": "dft", "known_error": "In our tests on 44 magnetic insulators of 3d metals, HSE06 missed the measured gap, mostly an edge of absorption, by 0.7 eV on average, and was usually too wide."}, "notes": ["The least direct gap is taken within one spin.", "HSE06's band edges were sought on its k-mesh, at points where the ground state's bands lie at or near their edges, and where its own levels pointed to a narrower gap. So a place that symmetry doesn't fix is usually taken from those bands, and is only rough.", "HSE06 can hold up moments and open a false gap in a compound that is really a metal, as many with one d electron or a mixed valence are.", "That is with the moments along c, and is only an estimate, since a magnet's band edges may be other states in the two methods.", "Coordinates of k are in the reciprocal axes of the conventional cell.", "The remaining notes are on the crystal's structure and ground state.", "r²SCAN+U can choose the wrong magnetic order, or give one to a crystal that really has none."], "caution": "The crystal's structure or ground state is in some doubt; see the notes after the results.", "structure": {"cell": {"a": 5.273, "b": 11.558, "c": 7.919, "beta": 113.86}, "sites": [["Bi", "4e", 0.0685, 0.1045, 0.1731], ["Zn", "4e", 0.4412, 0.0821, 0.8275], ["Cr", "4e", 0.194, 0.6458, 0.9734], ["O", "4e", 0.1516, 0.179, 0.6417], ["O", "4e", 0.2457, 0.5771, 0.1716], ["O", "4e", 0.2369, 0.026, 0.9842], ["O", "4e", 0.3025, 0.7101, 0.5109], ["O", "4e", 0.3097, 0.5782, 0.8329]], "relaxed_in": "r²SCAN+U (U = 1 eV on Cr)", "starting_structure": "a calculated one from the Alexandria database"}, "values": {"band_gap_eV": 1.98, "gap_type": "indirect", "valence_top_at": "near k = (0.45, 0.19, −0.19)", "conduction_bottom_at": "zone-boundary point k = (0, 0.5, 0)", "least_direct_gap_eV": 2.1, "least_direct_gap_at": "near k = (0.17, 0.04, −0.21)", "band_gap_with_spin_orbit_eV": 1.98, "sizes_of_the_largest_moments_within_atomic_spheres_μB": {"Cr": 0.78}}, "ground_state": {"method": "r²SCAN+U", "program": "dft", "energy_above_hull_meV_per_atom": 80, "band_gap_eV": 0.56, "band_gap_with_spin_orbit_eV": 0.56, "magnetic_order": "ferromagnetic"}, "notes_on_the_results": {"notes": ["Both edges belong to the majority spin.", "Spin–orbit coupling doesn't change the gap in r²SCAN+U on this structure, and so is taken not to change HSE06's.", "The coupling changes the ground state's gap by at most a third, and on average narrows its direct gaps by under a third of the least one, so the bands are taken not to be inverted by it.", "The remaining notes are on the crystal's structure and ground state.", "The ground state's band edges weren't searched for again with spin–orbit coupling, so its gap with that may be too wide."]}, "run_times": {"this_property": ["HSE06 single point with band energies (32 atoms, 24 k-points, bands at 6 k-points, spin-polarised): 2.4 min on 16 vCPUs (AMD EPYC)."]}}